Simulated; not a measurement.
{"series": "Ions by the loss of Cl from SbCl3L (L neutral), in the gas", "what_changes": "the ligand L", "about": "These values are gathered from the members' own records, and the series may have further members that aren't given here. A pair of members is compared in the methods that have both. The methods disagree on it if two put it in opposite orders, each by more than any stated margin, and it's otherwise too close to tell if one is within that margin. Signs are counted likewise. A percentage is null where the mean size is within the margin. Agreement between methods doesn't show that they're right.", "quantities": [{"quantity": "the threshold at 0 K of dissociative attachment, with the electron on what is lost, in eV", "methods_and_checks": ["A threshold is the least energy that an electron has to bring for the parts at rest, with no barrier or resonance calculated, and a negative one means that the step gives out energy. Single points in PySCF, in a triple-zeta basis with diffuse functions (quadruple zeta for CCSD(T)), on ωB97X-D3(BJ) structures, with a shared spin–orbit shift and, unless the value is vertical, zero-point energy. A member may never have been made. Each ion has the lowest form that any start reached. Other isomers weren't searched for, and may lie lower. Thresholds of attachment aren't checked against measurements."], "members": [{"member": "e⁻ + SbCl3(PH3) → SbCl2(PH3) + Cl⁻ (L = PH3, phosphine)", "ωB97M-V": -0.22, "PBE0-D3(BJ)": -0.14, "r²SCAN-D4": -0.17, "B2GP-PLYP-D3(BJ)": -0.16, "CCSD(T)": -0.16}, {"member": "e⁻ + SbCl3(PMe3) → SbCl2(PMe3) + Cl⁻ (L = PMe3, trimethylphosphine)", "ωB97M-V": -0.3, "PBE0-D3(BJ)": -0.18, "r²SCAN-D4": -0.22, "B2GP-PLYP-D3(BJ)": -0.19, "CCSD(T)": -0.23}, {"member": "e⁻ + SbCl3(NH3) → SbCl2(NH3) + Cl⁻ (L = NH3, ammine)", "ωB97M-V": -0.15, "PBE0-D3(BJ)": -0.07, "r²SCAN-D4": -0.09, "B2GP-PLYP-D3(BJ)": -0.09, "CCSD(T)": -0.08}, {"member": "e⁻ + SbCl3(NHMe2) → SbCl2(NHMe2) + Cl⁻ (L = NHMe2, dimethylamine)", "ωB97M-V": -0.07, "PBE0-D3(BJ)": -0.03, "r²SCAN-D4": -0.06, "B2GP-PLYP-D3(BJ)": -0.04, "CCSD(T)": -0.01}, {"member": "e⁻ + SbCl3(NMe3) → SbCl2(NMe3) + Cl⁻ (L = NMe3, trimethylamine)", "ωB97M-V": -0.1, "PBE0-D3(BJ)": -0.04, "r²SCAN-D4": -0.07, "B2GP-PLYP-D3(BJ)": -0.04, "CCSD(T)": -0.02}, {"member": "e⁻ + SbCl3(py) → SbCl2(py) + Cl⁻ (L = py, pyridine)", "ωB97M-V": -0.13, "PBE0-D3(BJ)": -0.07, "r²SCAN-D4": -0.08, "B2GP-PLYP-D3(BJ)": -0.07, "CCSD(T)": -0.06}, {"member": "e⁻ + SbCl3(OH2) → SbCl2(OH2) + Cl⁻ (L = OH2, aqua)", "ωB97M-V": -0.17, "PBE0-D3(BJ)": -0.09, "r²SCAN-D4": -0.1, "B2GP-PLYP-D3(BJ)": -0.12, "CCSD(T)": -0.11}, {"member": "e⁻ + SbCl3(OMe2) → SbCl2(OMe2) + Cl⁻ (L = OMe2, dimethyl ether)", "ωB97M-V": -0.18, "PBE0-D3(BJ)": -0.11, "r²SCAN-D4": -0.13, "B2GP-PLYP-D3(BJ)": -0.13, "CCSD(T)": -0.1}, {"member": "e⁻ + SbCl3(thf) → SbCl2(thf) + Cl⁻ (L = thf, tetrahydrofuran)", "ωB97M-V": -0.16, "PBE0-D3(BJ)": -0.1, "r²SCAN-D4": -0.12, "B2GP-PLYP-D3(BJ)": -0.1, "CCSD(T)": -0.08}, {"member": "e⁻ + SbCl3(SMe2) → SbCl2(SMe2) + Cl⁻ (L = SMe2, dimethyl sulfide)", "ωB97M-V": -0.18, "PBE0-D3(BJ)": -0.09, "r²SCAN-D4": -0.12, "B2GP-PLYP-D3(BJ)": -0.11, "CCSD(T)": -0.11}], "agreement": {"margin": 0.05, "all methods": {"on_each_member's_sign": {"agree": 8, "disagree": 0, "too_close_to_tell": 2}, "on_each_pair's_order": {"agree": 16, "disagree": 0, "too_close_to_tell": 29}}, "PBE0-D3(BJ) against ωB97M-V": {"on_each_member's_sign": {"agree": 8, "disagree": 0, "too_close_to_tell": 2}, "on_each_pair's_order": {"agree": 18, "disagree": 0, "too_close_to_tell": 27}, "mean_difference": 0.074, "mean_absolute_difference_as_percent_of_the_mean_size": 44.6, "mean_absolute_difference_in_changes_between_members_as_percent_of_their_mean_size": 33.7}, "r²SCAN-D4 against ωB97M-V": {"on_each_member's_sign": {"agree": 10, "disagree": 0}, "on_each_pair's_order": {"agree": 16, "disagree": 0, "too_close_to_tell": 29}, "mean_difference": 0.05, "mean_absolute_difference_as_percent_of_the_mean_size": 30.1, "mean_absolute_difference_in_changes_between_members_as_percent_of_their_mean_size": 31.9}, "B2GP-PLYP-D3(BJ) against ωB97M-V": {"on_each_member's_sign": {"agree": 8, "disagree": 0, "too_close_to_tell": 2}, "on_each_pair's_order": {"agree": 21, "disagree": 0, "too_close_to_tell": 24}, "mean_difference": 0.061, "mean_absolute_difference_as_percent_of_the_mean_size": 36.7, "mean_absolute_difference_in_changes_between_members_as_percent_of_their_mean_size": 27.9}, "CCSD(T) against ωB97M-V": {"on_each_member's_sign": {"agree": 8, "disagree": 0, "too_close_to_tell": 2}, "on_each_pair's_order": {"agree": 23, "disagree": 0, "too_close_to_tell": 22}, "mean_difference": 0.07, "mean_absolute_difference_as_percent_of_the_mean_size": 42.2, "mean_absolute_difference_in_changes_between_members_as_percent_of_their_mean_size": 12.9}}}, {"quantity": "the threshold at 0 K of dissociative ionisation, in eV", "methods_and_checks": ["A threshold is the least energy that an electron has to bring for the parts at rest, with no barrier or resonance calculated, and a negative one means that the step gives out energy. Single points in PySCF, in a triple-zeta basis with diffuse functions (quadruple zeta for CCSD(T)), on ωB97X-D3(BJ) structures, with a shared spin–orbit shift and, unless the value is vertical, zero-point energy. A member may never have been made. Each ion has the lowest form that any start reached. Other isomers weren't searched for, and may lie lower. The check that follows covers only the members that are marked as within it. On 16 measured thresholds of dissociative ionisation (of halomethanes, three hydrides and three carbonyls), ωB97M-V is off by a mean of 0.25 eV (2.1%), which passes the limit of 3% that was set beforehand, as do its trends."], "members": [{"member": "e⁻ + SbCl3(PH3) → SbCl2(PH3)⁺ + Cl + 2 e⁻ (L = PH3, phosphine)", "ωB97M-V": 10.21, "PBE0-D3(BJ)": 10.12, "r²SCAN-D4": 10.18, "B2GP-PLYP-D3(BJ)": 10.06, "CCSD(T)": 10.16}, {"member": "e⁻ + SbCl3(PMe3) → SbCl2(PMe3)⁺ + Cl + 2 e⁻ (L = PMe3, trimethylphosphine)", "ωB97M-V": 9.13, "PBE0-D3(BJ)": 9.18, "r²SCAN-D4": 9.25, "B2GP-PLYP-D3(BJ)": 9.12, "CCSD(T)": 9.1}, {"member": "e⁻ + SbCl3(NH3) → SbCl2(NH3)⁺ + Cl + 2 e⁻ (L = NH3, ammine)", "ωB97M-V": 9.96, "PBE0-D3(BJ)": 9.95, "r²SCAN-D4": 10.0, "B2GP-PLYP-D3(BJ)": 9.9, "CCSD(T)": 9.93}, {"member": "e⁻ + SbCl3(NHMe2) → SbCl2(NHMe2)⁺ + Cl + 2 e⁻ (L = NHMe2, dimethylamine)", "ωB97M-V": 9.59, "PBE0-D3(BJ)": 9.59, "r²SCAN-D4": 9.64, "B2GP-PLYP-D3(BJ)": 9.5, "CCSD(T)": 9.54}, {"member": "e⁻ + SbCl3(NMe3) → SbCl2(NMe3)⁺ + Cl + 2 e⁻ (L = NMe3, trimethylamine)", "ωB97M-V": 9.49, "PBE0-D3(BJ)": 9.49, "r²SCAN-D4": 9.55, "B2GP-PLYP-D3(BJ)": 9.4, "CCSD(T)": 9.44}, {"member": "e⁻ + SbCl3(py) → SbCl2(py)⁺ + Cl + 2 e⁻ (L = py, pyridine)", "ωB97M-V": 9.41, "PBE0-D3(BJ)": 9.39, "r²SCAN-D4": 9.45, "B2GP-PLYP-D3(BJ)": 9.32, "CCSD(T)": 9.38}, {"member": "e⁻ + SbCl3(OH2) → SbCl2(OH2)⁺ + Cl + 2 e⁻ (L = OH2, aqua)", "ωB97M-V": 10.55, "PBE0-D3(BJ)": 10.58, "r²SCAN-D4": 10.62, "B2GP-PLYP-D3(BJ)": 10.51, "CCSD(T)": 10.53}, {"member": "e⁻ + SbCl3(OMe2) → SbCl2(OMe2)⁺ + Cl + 2 e⁻ (L = OMe2, dimethyl ether)", "ωB97M-V": 10.09, "PBE0-D3(BJ)": 10.12, "r²SCAN-D4": 10.15, "B2GP-PLYP-D3(BJ)": 10.0, "CCSD(T)": 10.05}, {"member": "e⁻ + SbCl3(thf) → SbCl2(thf)⁺ + Cl + 2 e⁻ (L = thf, tetrahydrofuran)", "ωB97M-V": 9.82, "PBE0-D3(BJ)": 9.84, "r²SCAN-D4": 9.85, "B2GP-PLYP-D3(BJ)": 9.73, "CCSD(T)": 9.78}, {"member": "e⁻ + SbCl3(SMe2) → SbCl2(SMe2)⁺ + Cl + 2 e⁻ (L = SMe2, dimethyl sulfide)", "ωB97M-V": 9.75, "PBE0-D3(BJ)": 9.7, "r²SCAN-D4": 9.75, "B2GP-PLYP-D3(BJ)": 9.66, "CCSD(T)": 9.74}], "agreement": {"margin": 0.05, "all methods": {"on_each_member's_sign": {"agree": 10, "disagree": 0}, "on_each_pair's_order": {"agree": 43, "disagree": 0, "too_close_to_tell": 2}}, "PBE0-D3(BJ) against ωB97M-V": {"on_each_member's_sign": {"agree": 10, "disagree": 0}, "on_each_pair's_order": {"agree": 44, "disagree": 0, "too_close_to_tell": 1}, "mean_difference": -0.004, "mean_absolute_difference_as_percent_of_the_mean_size": 0.3, "mean_absolute_difference_in_changes_between_members_as_percent_of_their_mean_size": 9.6}, "r²SCAN-D4 against ωB97M-V": {"on_each_member's_sign": {"agree": 10, "disagree": 0}, "on_each_pair's_order": {"agree": 44, "disagree": 0, "too_close_to_tell": 1}, "mean_difference": 0.044, "mean_absolute_difference_as_percent_of_the_mean_size": 0.5, "mean_absolute_difference_in_changes_between_members_as_percent_of_their_mean_size": 9.1}, "B2GP-PLYP-D3(BJ) against ωB97M-V": {"on_each_member's_sign": {"agree": 10, "disagree": 0}, "on_each_pair's_order": {"agree": 45, "disagree": 0}, "mean_difference": -0.08, "mean_absolute_difference_as_percent_of_the_mean_size": 0.8, "mean_absolute_difference_in_changes_between_members_as_percent_of_their_mean_size": 7.8}, "CCSD(T) against ωB97M-V": {"on_each_member's_sign": {"agree": 10, "disagree": 0}, "on_each_pair's_order": {"agree": 44, "disagree": 0, "too_close_to_tell": 1}, "mean_difference": -0.035, "mean_absolute_difference_as_percent_of_the_mean_size": 0.4, "mean_absolute_difference_in_changes_between_members_as_percent_of_their_mean_size": 3.1}}}, {"quantity": "the threshold at 0 K of dissociative attachment, with the electron on what remains, in eV", "methods_and_checks": ["A threshold is the least energy that an electron has to bring for the parts at rest, with no barrier or resonance calculated, and a negative one means that the step gives out energy. Single points in PySCF, in a triple-zeta basis with diffuse functions (quadruple zeta for CCSD(T)), on ωB97X-D3(BJ) structures, with a shared spin–orbit shift and, unless the value is vertical, zero-point energy. A member may never have been made. Each ion has the lowest form that any start reached. Other isomers weren't searched for, and may lie lower. Thresholds of attachment aren't checked against measurements."], "members": [{"member": "e⁻ + SbCl3(PH3) → SbCl2(PH3)⁻ + Cl (L = PH3, phosphine)", "ωB97M-V": 1.46, "PBE0-D3(BJ)": 1.44, "r²SCAN-D4": 1.47, "B2GP-PLYP-D3(BJ)": 1.43, "CCSD(T)": 1.45}, {"member": "e⁻ + SbCl3(PMe3) → SbCl2(PMe3)⁻ + Cl (L = PMe3, trimethylphosphine)", "ωB97M-V": 1.21, "PBE0-D3(BJ)": 1.42, "r²SCAN-D4": 1.44, "B2GP-PLYP-D3(BJ)": 1.32, "CCSD(T)": 1.18}, {"member": "e⁻ + SbCl3(NH3) → SbCl2(NH3)⁻ (as loosely held pieces) + Cl (L = NH3, ammine)", "note": "SbCl2(NH3)⁻ has 1 stretched or broken Sb–N bond (3.86 Å). Without the long bond, its pieces are SbCl2 (Hirshfeld charge -0.90) and NH3 (Hirshfeld charge -0.10). So this value isn't comparable with an intact ion's. The methods disagree on the spin of SbCl2(NH3)⁻: the triplet is lower in r²SCAN-D4, by up to 0.03 eV. The relaxed SbCl2(NH3)⁻ is taken as the singlet in every method.", "ωB97M-V": 1.59, "PBE0-D3(BJ)": 1.71, "r²SCAN-D4": 1.8, "B2GP-PLYP-D3(BJ)": 1.65, "CCSD(T)": 1.57}, {"member": "e⁻ + SbCl3(NHMe2) → SbCl2(NHMe2)⁻ + Cl (L = NHMe2, dimethylamine)", "ωB97M-V": 1.57, "PBE0-D3(BJ)": 1.7, "r²SCAN-D4": 1.78, "CCSD(T)": 1.57}, {"member": "e⁻ + SbCl3(NMe3) → SbCl2(NMe3)⁻ + Cl (L = NMe3, trimethylamine)", "ωB97M-V": 1.81, "PBE0-D3(BJ)": 1.92, "r²SCAN-D4": 1.99, "B2GP-PLYP-D3(BJ)": 1.88, "CCSD(T)": 1.82}, {"member": "e⁻ + SbCl3(py) → SbCl2(py)⁻ (as loosely held pieces) + Cl (L = py, pyridine)", "note": "SbCl2(py)⁻ has 1 stretched or broken Sb–N bond (6.59 Å). Without the long bond, its pieces are SbCl2 (Hirshfeld charge -0.85) and C5H5N (Hirshfeld charge -0.15). So this value isn't comparable with an intact ion's.", "PBE0-D3(BJ)": 1.67, "r²SCAN-D4": 1.76}, {"member": "e⁻ + SbCl3(OH2) → SbCl2(OH2)⁻ (as loosely held pieces) + Cl (L = OH2, aqua)", "note": "SbCl2(OH2)⁻ has 1 stretched or broken Sb–O bond (4.12 Å). Without the long bond, its pieces are SbCl2 (Hirshfeld charge -0.87) and OH2 (Hirshfeld charge -0.13). So this value isn't comparable with an intact ion's. The methods disagree on the spin of SbCl2(OH2)⁻: the triplet is lower in r²SCAN-D4, by up to 0.03 eV. The relaxed SbCl2(OH2)⁻ is taken as the singlet in every method.", "ωB97M-V": 1.34, "PBE0-D3(BJ)": 1.43, "r²SCAN-D4": 1.54, "B2GP-PLYP-D3(BJ)": 1.37, "CCSD(T)": 1.3}, {"member": "e⁻ + SbCl3(OMe2) → SbCl2(OMe2)⁻ (as loosely held pieces) + Cl (L = OMe2, dimethyl ether)", "note": "SbCl2(OMe2)⁻ has 1 stretched or broken Sb–O bond (5.09 Å). Without the long bond, its pieces are SbCl2 (Hirshfeld charge -0.86) and C2H6O (Hirshfeld charge -0.14). So this value isn't comparable with an intact ion's. The methods disagree on the spin of SbCl2(OMe2)⁻: the triplet is lower in r²SCAN-D4, by up to 0.03 eV. The relaxed SbCl2(OMe2)⁻ is taken as the singlet in every method."}, {"member": "e⁻ + SbCl3(thf) → SbCl2(thf)⁻ (as loosely held pieces) + Cl (L = thf, tetrahydrofuran)", "note": "SbCl2(thf)⁻ has 1 stretched or broken Sb–O bond (5.00 Å). Without the long bond, its pieces are SbCl2 (Hirshfeld charge -0.81) and C4H8O (Hirshfeld charge -0.19). So this value isn't comparable with an intact ion's.", "ωB97M-V": 1.54, "PBE0-D3(BJ)": 1.63, "r²SCAN-D4": 1.72, "CCSD(T)": 1.54}, {"member": "e⁻ + SbCl3(SMe2) → SbCl2(SMe2)⁻ (rearranged) + Cl (L = SMe2, dimethyl sulfide)", "note": "SbCl2(SMe2)⁻ has 1 stretched or broken C–S bond (3.35 Å) and 1 new Sb–C contact at a bonding distance (2.14 Å). So this value isn't comparable with an intact ion's. That form came from a start with a ligand already split, which anions with most other ligands didn't have.", "ωB97M-V": 0.18, "PBE0-D3(BJ)": 0.26, "r²SCAN-D4": 0.23, "B2GP-PLYP-D3(BJ)": 0.14, "CCSD(T)": 0.13}]}]}